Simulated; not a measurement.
{"formula": "Ba3CaSi2", "space_group": "Ibam", "property": "point defect", "of": {"defect": "interstitial Ba"}, "method": {"name": "DD-RSH-CAM supercell at one k-point, with the atoms held where r²SCAN left them after a search in PBEsol, and corrected for its size", "program": "VASP 6.6.1, with our DFT code for the band gap and the permittivities, and pydefect 0.10.1 for the correction"}, "notes": ["Only its likeliest places were calculated, so a lower one may have been missed. Only the nearest neighbours are listed, so longer bonds may be left out.", "A shallow level's depth isn't the hybrid's own, since the model takes its mass and permittivity from the study in r²SCAN."], "caution": "Some of these results are doubtful; see the notes after them.", "structure": {"cell": {"a": 7.693, "b": 16.066, "c": 7.276}, "sites": [["Ba", "4a", 0, 0, 0.25], ["Ba", "8j", 0.204, 0.313, 0], ["Ca", "4b", 0.5, 0, 0.25], ["Si", "8j", 0.2225, 0.6131, 0]], "relaxed_in": "r²SCAN", "starting_structure": "a calculated one from the Alexandria database"}, "values": {"host_band_gap_eV": 0.23, "stable_charges": [2, 1, 0], "further_charges_may_be_stable": true, "transition_levels": [{"charges": "+2/+1", "above_valence_band_eV": 0.23, "below_conduction_band_eV": 0.0, "kind": "shallow donor"}, {"charges": "+1/0", "above_valence_band_eV": 0.23, "below_conduction_band_eV": 0.0, "kind": "shallow donor"}]}, "ground_state": {"method": "r²SCAN", "program": "our DFT code", "energy_above_hull_meV_per_atom": 44, "magnetic_order": "none"}, "notes_on_the_results": {"notes": ["Those differ slightly, which adds to the error of any difference between the runs, and can by itself fail a check.", "Charges from +2 to 0 were calculated, in a supercell of 48 atoms whose images lie 10.6 Å apart. There, at one mean-value k-point, away from Γ, VASP relaxed seven defect structures with PBEsol, and then, with r²SCAN, the best at each charge that the defect held. A relaxation stops, often at its first step in the second functional, once it is predicted to gain under 4 meV more in the first or 8 meV in the second, and that gain is counted. One that runs out of steps may have up to 50 meV left. The size correction (after Kumagai and Oba) uses a static permittivity of 21 to 63 by axis, from our DFT code's perturbation theory with r²SCAN. That functional gives this crystal a direct gap of only 0.15 eV, so the permittivity is a rough one, from a coarse k-mesh that avoids the points of high symmetry.", "VASP then ran DD-RSH-CAM on three of the defect's structures and on the perfect cell, with the atoms held. Those are the states that were stable in r²SCAN or might become so, and the hybrid hasn't tested any other charge. The valence-band top is the perfect cell's highest level, moved by r²SCAN's step from its k-point to the true top, and the gap of 0.2 eV is DD-RSH-CAM's by our DFT code. DD-RSH-CAM's share of exact exchange falls from 100% at short range to 6% at long range, which is the inverse of the crystal's electronic permittivity, and is half way between at 0.4 Å.", "As the Fermi level rises through the gap, the defect's charge goes from +2 to +1, then 0. (+2/+1) is shallow: no deeper state of its electron was found, and a hydrogen-like model with a calculated band mass of 0.19 free-electron masses binds it by under 0.01 eV. (+1/0) is shallow: no deeper state of its electron was found, and a hydrogen-like model with a calculated band mass of 0.19 free-electron masses binds it by under 0.01 eV. No negative state was found to be stable in the gap.", "Counting from the valence-band top, the study from r²SCAN's energies, in HSE06's gap of 0.3 eV, has (+2/+1) shallow, under 0.01 eV from the conduction-band bottom by a hydrogen-like model; (+1/0) shallow, under 0.01 eV from the conduction-band bottom by a hydrogen-like model.", "At a charge of +2, it has 4 Si at 3.35 to 3.37 Å, 5 Ba at 3.39 to 4.03 Å and 1 Ca at 4.08 Å, and 2 Ba atoms have moved 0.7 Å away from it.", "No run was made at a negative charge, since the search stops where PBEsol shows no level of the defect's own for more electrons, so such a state isn't ruled out.", "The remaining notes are on the crystal's structure and ground state.", "In r²SCAN, a gap as narrow as this crystal's is often half the real one, or less."], "on_the_method": {"known_error": "This sort of defect wasn't checked systematically, but donors' levels deeper than 0.1 eV were 0.4 eV from measured ones on average, and anion vacancies' 0.2 eV."}}, "run_times": {"this_property": ["Our DFT code, r²SCAN DFPT permittivity and Born charges with their ground state (12 atoms, 96 k-points, 384-point k-mesh for the density and further k-points of its own for the field's response): 1.9 min on 16 vCPUs (Intel Xeon).", "Our DFT code, RPA@r²SCAN dielectric matrix at one q-point with its ground state (12 atoms, 3 k-points, 1,876 empty bands, 150 eV screening cutoff): 59 s on 16 vCPUs (Intel Xeon).", "Our DFT code, DD-RSH-CAM single point (12 atoms, 32 k-points): 2.0 min on 16 vCPUs (Intel Xeon).", "Our DFT code, DD-RSH-CAM's screened stand-in single point with band energies, 4 runs (12 atoms, 32 k-points): from 2.8 min (bands at 1 k-point) to 5.9 min (bands at 4 k-points) on 16 vCPUs, summing to 17 min.", "Our DFT code, r²SCAN single point, 2 runs (12 atoms): 5 s (24 k-points) and 9 s (96 k-points) on 4 vCPUs (AMD EPYC).", "Our DFT code, HSE06 single point with band energies, 3 runs (12 atoms, 32 k-points): from 2.4 min to 3.3 min (both of those: bands at 4 k-points) on 16 vCPUs, summing to 8.3 min.", "Our DFT code, r²SCAN single point with band energies (12 atoms, 48 k-points, bands at 4 k-points): 17 s on 4 vCPUs (Intel Xeon).", "Our DFT code, r²SCAN DFPT permittivity and Born charges with their ground state (12 atoms, 16 k-points): 2.3 min on 16 vCPUs (AMD EPYC).", "Our DFT code, r²SCAN DFPT Γ-point phonons with their ground state (12 atoms, 16 k-points): 9.3 min on 16 vCPUs (Intel Xeon).", "pydefect, finite-size charge corrections, 9 runs: 2 to 3 s each on 4 vCPUs (AMD EPYC), summing to 19 s.", "Its runs, timed or not, include those on the perfect crystal, and the semilocal search for the defect's structures."]}}